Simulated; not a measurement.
{"formula": "Zr4Al3C6", "space_group": "P6_3/mmc", "property": "surface energy and work function", "of": {"face": "(1 0 -1 0)", "terminations": ["Zr4C2, with Zr2Al3C5 at 0.97 Å beneath it as cut", "Zr2Al3C5, with Zr2Al3C5 at 0.97 Å beneath it as cut"]}, "method": {"name": "r²SCAN on a slab", "program": "dft", "known_error": "In our r²SCAN tests, work functions were 0.2 eV too low on average and up to 0.7 (37 faces of 16 crystals), and five elements' mean surface energies within 21% of measurement; compounds' are untested."}, "notes": ["The surface stress is rough: in our test on one face of a metal, it went from 0.8 to 1.9 N/m with the mesh and the thickness.", "The cut breaks 21.7 Zr–Zr (3.28 to 3.35 Å), 19.9 Zr–C (2.29 to 2.50 Å), 5.4 Al–C (1.93 to 2.05 Å) and 5.4 Zr–Al (2.98 Å) bonds per nm², for the two new faces together.", "The slab's two sides differ, so its energy and stress are their means, and any pair of numbers is in the order of the terminations.", "The slab is bare and stoichiometric. A learned potential (PET-OMat) chose its cut and starting positions, from which r²SCAN relaxed it, with its middle held. A reconstruction may have been missed, and no other thickness was tried."], "structure": {"cell": {"a": 3.348, "c": 33.048}, "sites": [["Zr", "4e", 0, 0, 0.1206], ["Zr", "4f", "1/3", "2/3", 0.0401], ["Al", "2c", "1/3", "2/3", 0.25], ["Al", "4f", "1/3", "2/3", 0.6893], ["C", "2a", 0, 0, 0], ["C", "2d", "1/3", "2/3", 0.75], ["C", "4f", "1/3", "2/3", 0.1684], ["C", "4f", "1/3", "2/3", 0.5832]], "relaxed_in": "r²SCAN", "starting_structure": "a calculated one from the Materials Project", "slab": {"atoms": 104, "thickness_A": 11.6, "surface_cell": {"a": 3.35, "b": 33.05, "gamma": 90.0}}}, "values": {"mean_surface_energy_J_per_m2": 3.39, "work_function_eV": [3.69, 4.19], "mean_tensile_surface_stress_averaged_over_directions_N_per_m": -0.8, "outer_atoms_move_out_from_slab_middle_A": [{"Zr": -0.2, "C": -0.32}, {"Zr": -0.22, "Al": -0.14, "C": {"least": -0.31, "greatest": 0.01}}]}, "ground_state": {"method": "r²SCAN", "program": "dft", "energy_above_hull_meV_per_atom": 0, "magnetic_order": "none"}, "notes_on_the_results": {"notes": ["Another cut of this face gives 3.19 J/m²."]}, "run_times": {"this_property": ["The learned potential PET-OMat, first guess at the structure, which DFT may not use (26 atoms): 12 s on 4 vCPUs (Intel Xeon).", "The learned potential PET-OMat, screening and relaxations of candidate slabs, 4 runs: from 1.7 min (at most 112 atoms, 1 face) to 5.4 min (at most 200 atoms, 7 faces) on 16 vCPUs (AMD EPYC), summing to 11 min.", "r²SCAN relaxation in a fixed cell (26 atoms, 121 k-points, cell with vacuum, 5 steps): 24 s on 16 vCPUs (Intel Xeon).", "r²SCAN single point, 2 runs (26 atoms): 53 s (578 k-points) and 71 s (289 k-points, cell with vacuum) on 4 vCPUs (Intel Xeon 6975P-C).", "r²SCAN relaxation in a fixed cell, 3 runs (104 atoms, 22 k-points, cell with vacuum): from 3.0 min (6 steps) to 3.9 min (7 steps) on 16 vCPUs (AMD EPYC), summing to 10 min.", "r²SCAN single point, 5 runs: from 68 s (26 atoms, 782 k-points) to 3.2 min (104 atoms, 34 k-points, cell with vacuum) on 16 vCPUs, summing to 12 min.", "Together these used 9.3 vCPU-hours.", "These runs were for 4 cuts of its faces together."]}}